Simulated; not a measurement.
{"fragment": "H", "formula": "H", "covered_by": "N*, 9 in the cell, or 7.2 a nm²", "face": "tetragonal WSi₂(112)", "about": "Part of a network of reactions for the thermal atomic layer deposition of WSi2 on itself. The slab was cut from the crystal at rev-vdW-DF2's lattice (a = 3.226, c = 7.858 Å), and is 8.4 Å thick, with its lowest 57% of atoms held and Si outermost. In rev-vdW-DF2 it had the lowest surface energy of 19 endings of 9 low-index faces that aren't polar, each in its smallest cell, at chemical potentials midway between those of the film's equilibria with its two neighbouring solids. In rev-vdW-DF2's tests of this slab with Cl, CO and an adatom, a finer k-mesh than the energies' moved an energy of adsorption by up to 0.005 eV (0.3%), a wider cell (where the site was the same) by 0.04 eV (2.4%), and more held layers by 0.09 eV (5.5%), where the percentages are of those energies' mean size. Its outer atoms shift off their symmetric places, in patterns that lie within 0.02 eV a cell of one another. The film is taken to be this form of the crystal, though it may grow in another, or be amorphous.", "method": "Plane-wave PAW DFT in our DFT code. rev-vdW-DF2 made the structures and vibrations, from starts that learned potentials proposed, and r²SCAN+rVV10, optB88-vdW and RPBE are single points on those structures. optB88-vdW is close kin to rev-vdW-DF2, so their agreement shows little. RPBE has no dispersion, so it binds large fragments too weakly, to the slab and to each other. A star marks what is adsorbed. Energies are electronic, with no zero-point energy unless they say so. PET-MAD ran with D3 dispersion. The slab is W24Si60, with its lowest 48 atoms held, in a cell of 1.24 nm² by 22.5 Å, with a dipole correction. Its k-mesh is 2×2 shifted for structures and 3×3 for energies, which are extrapolated from a Gaussian smearing of 0.2 eV. Each energy had a search for lower electronic states. rev-vdW-DF2's also tested for a magnet, and the other methods have spin only where it found one. In a bond or a structure the slab's atoms are marked (s) and the layer's (l), and z is from the slab's highest atom under the layer alone. Atoms count as bonded within 1.22 times the sum of their covalent radii plus 0.1 Å, and hollows of different stacking aren't told apart. Wavenumbers are with the slab held still, so by the reduced mass the stretch of a bond to one of its atoms is too low, by up to about half where that atom is much the lighter. The layer is held still too, so the stretch of a heavy atom's bond to one of its light atoms can be several times too low. The layer's copies are spectators, and whatever the equation names is added to them. Every structure has that same count, which stay whole on the slab but are arranged anew, and its energy is taken against the layer alone, as its own search arranged it, which needn't be the lowest way. What is added can squeeze the spectators into the rest of a small cell, which can cost more than on a wide face at this coverage. Only a metal atom that is added, bare or in a complex, may bond to spectators, and not if one of its ligands is their like. Any other bond to one counts as another species, and so as another step. Whether such a layer would form, or last at a process's temperature, isn't tested here.", "the_layer_alone_in_rev-vdW-DF2": {"copies_by_their_bonds": {"N to 2 Si and 1 W": 7, "N to 3 Si": 2}, "it_rebuilds_the_face": "It moves atoms of the slab by up to about 1.2 Å."}, "known_errors": ["Against 9 binding energies of H, O and small molecules on Ru, Rh and Ir, derived from measurements, the mean absolute error was 0.33 eV (29% of the mean size) in rev-vdW-DF2, 0.49 (43%) in r²SCAN+rVV10, 0.33 (29%) in optB88-vdW and 0.29 (25%) in RPBE. In rev-vdW-DF2, all of them were too strong. RPBE's error is mostly that of NH₃ and two alkanes, which it binds too weakly or not at all. In rev-vdW-DF2, 7 differences between them of over 0.2 eV (0.61 on average) were 25% off, and 100% had the right sign. So rev-vdW-DF2 missed our pass mark (0.2 eV and 25%, with differences under 50% off and 85% right in sign). Trends between faces are barely tested. No measured case had a halogen, a precursor or a large ligand, or was on Mo or a compound.", "That check is of clean faces. Among spectators only two values were checked, water's binding among O on Ru and CO's barrier to burning among O on Rh (with 0.44 of a layer, against the measured 0.5), and the mean absolute error was 0.18 eV (20% of the mean size) in rev-vdW-DF2, 0.33 (37%) in r²SCAN+rVV10, 0.18 (21%) in optB88-vdW and 0.27 (30%) in RPBE. These are too few for a pass.", "A lower arrangement may exist. A fragment that is no step's reactant has seldom had such a start.", "Of 161 random states and tops on covered faces, a search twice as long from another seed found one lower by over 0.1 eV for 29 (18%), by 1.12 eV at most, and only a higher one for 25. It found one for 1 of the 2 that had none.", "In 14 random cases with no spin in the narrower cells, VASP's r²SCAN+rVV10 gave the saddles' heights over their two ends within 0.008 eV of this program's on average (1.0% of their mean size), and 0.04 eV at worst."], "search": "The learned potential PET-MAD relaxed 124 starts, and then 64 changes to the lowest. Some were set aside, as it bonded to a spectator (3 starts). Another learned potential relaxed the lowest again. DFT relaxed 2 of the proposed structures.", "reaction": "0.5 H2(g) → H*", "its_energy_eV": {"covered": {"rev-vdW-DF2": -0.57, "r²SCAN+rVV10": -0.65, "optB88-vdW": -0.6, "RPBE": -0.48, "range": "0.17 eV, 30% of their mean size (0.08 eV without RPBE)", "signs": "agree"}, "clean": {"rev-vdW-DF2": -0.57, "r²SCAN+rVV10": -0.68, "optB88-vdW": -0.58, "RPBE": -0.52}}, "rise_from_the_clean_face_eV": {"rev-vdW-DF2": 0.0, "r²SCAN+rVV10": 0.03, "optB88-vdW": -0.02, "RPBE": 0.04, "range": "0.06 eV, of values near zero (0.05 eV without RPBE)", "signs": "too near zero to tell"}, "in_rev-vdW-DF2": {"bonded": "H to 1 Si", "bonded_on_the_clean_face": "H to 1 Si", "bonds_to_the_slab_Å": {"H1–Si(s)": [1.5]}, "bader_charge_e": -0.63, "work_function_eV": {"the_layer_alone": 4.98, "with_it": 5.06}, "wavenumbers_cm-1": "633 701 2083", "to_the_nearest_spectators_Å": ["H1–N(l) 2.68", "H1–N(l) 2.71", "H1–N(l) 3.27"], "structure_Å": "H1 0.00 0.00 1.69; Si(s) -0.49 -0.07 0.28; N(l) -2.20 0.54 0.26; N(l) -0.69 -1.78 -0.23; N(l) 2.75 0.49 -0.01"}, "notes_on_the_results": {"doubts": ["H*, with the layer, moves an atom of the slab by about 1.38 Å, so it doesn't simply lie on the face as that was cut."]}, "run_times": ["a search for a fragment's layers with the learned potential PET-MAD (102 atoms): 2,433 s on 16 vCPUs (AMD EPYC).", "anneals by molecular dynamics, and relaxations with a learned potential, and not DFT (93 atoms): 105 s on one shared H100.", "relaxations with a learned potential, and not DFT, 2 runs (93 to 94 atoms): 1 to 2 s each on one shared H100.", "rev-vdW-DF2 relaxation of a slab in our DFT code, 7 runs (93 to 94 atoms): 63 to 132 s each on 16 vCPUs (AMD EPYC, Intel Xeon).", "rev-vdW-DF2 single point on a slab in our DFT code, with a search for lower electronic states, 3 runs (93 to 94 atoms): 27 to 231 s each on 16 vCPUs (AMD EPYC).", "a search for a fragment's poses with the learned potential PET-MAD (85 atoms): 98 s on 16 vCPUs (AMD EPYC).", "a search for a fragment's poses among spectators with the learned potential PET-MAD (94 atoms): 604 s on 16 vCPUs (Intel Xeon).", "r²SCAN+rVV10 single point on a slab in our DFT code, with a search for lower electronic states, 2 runs (93 to 94 atoms): 152 to 204 s each on 16 vCPUs (AMD EPYC, Intel Xeon).", "optB88-vdW single point on a slab in our DFT code, with a search for lower electronic states, 2 runs (93 to 94 atoms): 35 to 36 s each on 16 vCPUs (AMD EPYC).", "RPBE single point on a slab in our DFT code, with a search for lower electronic states, 2 runs (93 to 94 atoms): 24 to 29 s each on 16 vCPUs (AMD EPYC).", "rev-vdW-DF2 force constants of an adsorbate by finite differences in our DFT code (94 atoms): 114 s on 16 vCPUs (Intel Xeon)."]}